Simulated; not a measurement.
{"material": "amorphous Si₁₆Ge₁₃Se₇₁", "family": "chalcogenide glasses", "design": {"Ge": 13, "As": 0, "Sb": 0, "Si": 16, "Ga": 0, "chalcogens": {"Se": 100}}, "nominal_atomic_percent": {"Si": 16, "Ge": 13, "Se": 71.0}, "method": "A learned potential (a NEP fitted to r²SCAN-D3) cooled 16 melts of about 400 atoms from 1400 K at 0.5 K/ps in LAMMPS. The melts were cooled under 0.1 GPa, which was then released. The densities and neighbours are the potential's, at 300 K, over the 16 that stayed amorphous. The mean coordination counts an atom's neighbours, which lie within 1.18 times the sum of the covalent radii. The neighbours are counted in the same way. The rest are means over small cells, which the potential quenched faster. r²SCAN-D3 in the DFT code relaxed the atoms without spin, in a cell whose volume the potential had set, and HSE06 was run on the result. A gap lies between a cell's highest filled and lowest empty levels at Γ. The gap without tail states leaves about four orbitals per hundred atoms out of each band. The formation energy is from the elements' crystals, with no correction. The quench is many orders of magnitude faster than any real melt's, and the glass has no hydrogen or pores, so a deposited film may be denser or lighter. This composition may crystallise or unmix when it is really melted. In tests r²SCAN-D3 lowered the potential's resting cells by 20 to 75 meV/atom, so the potential's structures are approximate.", "check_against_measurements": {"summary": "This method's density was compared with 44 bulk chalcogenide glasses. It was 5% low on average and 12% low at worst, and a change between any two was off by 4.4% (root mean square). Between like glasses of one series it did no better than keeping the volume of an atom constant. The error follows the composition, for a reason that is unchecked. Ge–As–Se glasses with at most 25% Ge and at least 60% Se were 6 to 10% too light and GeS₂ 12%, while selenides with 33 to 40% Ge were within 2%, glasses with Ga within about 3%, and tellurides 0 to 5% too light. The number density is the same quantity over the known mean mass, so it has the same errors. No deposited film was compared, and nor was any gap, formation energy or coordination number.", "properties": {"density": {"bar": "met", "least_change_taken_as_resolved": "13%"}, "number density": {"bar": "met", "least_change_taken_as_resolved": "13%"}}}, "density_g_per_cm3": {"mean": 3.417, "standard_error": 0.016}, "atoms_per_nm3": {"mean": 29.392, "standard_error": 0.14}, "mean_coordination": {"mean": 2.583, "standard_error": 0.001}, "formation_energy_ev_per_atom": {"mean": -0.257, "standard_error": 0.003}, "r2scan_gap_ev": {"mean": 0.787, "standard_error": 0.123}, "r2scan_gap_without_tail_states_ev": {"mean": 1.877, "standard_error": 0.036}, "hse06_gap_ev": {"mean": 1.246, "standard_error": 0.14}, "hse06_gap_without_tail_states_ev": {"mean": 2.481, "standard_error": 0.038}, "each_glass_density_g_per_cm3": [3.442, 3.439, 3.405, 3.37, 3.559, 3.445, 3.437, 3.391, 3.34, 3.484, 3.319, 3.477, 3.336, 3.344, 3.467, 3.412], "neighbours": {"Ge": {"Ge": {"number": 0.005, "distance_angstrom": 2.664}, "Si": {"number": 0.001, "distance_angstrom": 2.665}, "Se": {"number": 3.992, "distance_angstrom": 2.385}}, "Si": {"Ge": {"number": 0.001, "distance_angstrom": 2.665}, "Se": {"number": 4.0, "distance_angstrom": 2.292}}, "Se": {"Ge": {"number": 0.731, "distance_angstrom": 2.385}, "Si": {"number": 0.901, "distance_angstrom": 2.292}, "Se": {"number": 0.372, "distance_angstrom": 2.375}}}, "small_cells": {"asked": 6, "relaxed": 6, "with_hse06": 6, "whose_relaxation_ended_early": 0, "with_crystalline_order": 0}, "run_times": ["a learned potential's quench at 0.5 K/ps in LAMMPS, 4 melts to a run, 4 runs (400 atoms): 4,113 to 4,238 s each on 4 vCPUs (Intel Xeon).", "a learned potential's quench of 6 small cells in LAMMPS (80 atoms): 258 s on 4 vCPUs (AMD EPYC).", "r²SCAN-D3 relaxation, 6 runs (80 to 82 atoms): 198 to 570 s each on 16 vCPUs (AMD EPYC, Intel Xeon).", "r²SCAN-D3 single point, 6 runs (80 to 82 atoms): 10 to 23 s each on 16 vCPUs (AMD EPYC, Intel Xeon).", "HSE06 single point, 6 runs (80 to 82 atoms): 29 to 65 s each on 16 vCPUs (AMD EPYC, Intel Xeon)."]}